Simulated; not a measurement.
{"formula": "ZnSe", "space_group": "F-43m", "property": "a dopant's or impurity's charge states, levels and formation energy", "of": {"defect": "Gd on Zn's site"}, "series": ["Guests on Zn's site in ZnSe (F-43m)", "Gd on Zn's site in different crystals"], "results": {"r²SCAN": {"method": {"name": "r²SCAN supercell at one k-point, searched from several starting structures in PBEsol, corrected for its size, and set against HSE06's band edges, with the energies of the states that are stable or nearly so from a larger supercell of 128 atoms, with the 4f electrons of Gd held in the core, as many as Gd³⁺ has", "program": "VASP 6.6.1 for the supercells and the alignment of the band edges, and our DFT code for the host's permittivities, gap in HSE06 and competing phases, with our own scripts for the search, the relaxations and the size correction", "known_error": "As it's run here, 16 levels of single donors were 0.12 eV from measured ones on average, or 39% of their mean depth. It gave no value for 4 more, which may be the harder ones. The tests of the method as it's run here weren't blind: the calculation, and our rules for which values count, were refined after results on those cases had been seen, though nothing was fitted to them. With earlier builds and no larger supercell, a blind test missed our pass mark on 20 donors, whose depths were 0.15 eV from measured ones on average (75% of the mean depth). Any level at which the 4f shell of Gd gains or loses an electron is missing, and so is any charge that needs one. Formation energies were checked only for 8 interstitial 3d metals in Si, and were 0.43 eV (16%) from measured ones on average, and mostly too low.", "formation_energies": "They are VASP's, all raised by 0.06 eV, which is our DFT code's difference from it on single points at a charge of +1, each with its own elements. That is because VASP's PAW files here are lighter."}, "values": {"host_band_gap_in_HSE06_eV": 2.42, "stable_charges": [1, 0], "transition_levels": [{"charges": "+1/0", "rests_on": "a hydrogen-like model with r²SCAN's band mass", "above_valence_band_eV": 2.4, "below_conduction_band_eV": 0.02, "kind": "shallow donor"}], "formation_energy_with_fermi_level_at_valence_band_top_eV": {"+1": -2.98, "0": -0.58}, "formation_energy_with_fermi_level_in_mid_gap_eV": -1.77, "growth_for_these_energies": {"chemical_potentials_from_elements_at_0_K_eV": {"Gd": 0.0, "Zn": 0.0}}}, "bader_charges": {"method": "Bader's partition of r²SCAN's density in our DFT code, on VASP's structures and spins, in units of e. They are usually much smaller than formal charges.", "by_the_cell's_charge": {"+1": {"guest": 1.83, "atom_that_it_replaces": 0.84, "nearest_neighbours": [{"element": "Se", "count": 4, "mean_charge": -0.97, "in_the_perfect_crystal": -0.84}]}}}, "second_code": {"method": "Our DFT code repeated the stable states in r²SCAN as single points on VASP's structures and spins, with its own PAW files and its own energies of the elements. It then searched each for a lower electronic state, with the spin free and the atoms held. The structures, the band edges, any change in a larger supercell and any hydrogen-like estimate are taken from the first calculation, so those aren't checked.", "formation_energy_from_the_elements_in_mid_gap": {"VASP_eV": -1.82, "dft_eV": -1.77, "difference_as_percent": 3.1}, "search_by_charge": {"+1": "It found no state more than 0.05 eV lower."}}}, "HSE06": {"method": {"name": "HSE06 supercell at one k-point, with the atoms relaxed from where r²SCAN left them after a search in PBEsol, and also from where the other hybrid did, and corrected for its size, with r²SCAN's changes of energy in a larger supercell of 128 atoms, with the 4f electrons of Gd held in the core, as many as Gd³⁺ has", "program": "Our DFT code, after the semilocal runs in VASP 6.6.1, with our own scripts for the search, the relaxations and the size correction", "known_error": "As it's run here, 19 levels of single donors were 0.10 eV from measured ones on average, or 32% of their mean depth. It gave no value for 1 more, which may be the harder ones. The tests of the method as it's run here weren't blind: the calculation, and our rules for which values count, were refined after results on those cases had been seen, though nothing was fitted to them. With an earlier build of VASP, no larger supercell and the atoms held, a blind test missed our pass mark on 20 donors, whose depths were 0.13 eV from measured ones on average (59% of the mean depth). Any level at which the 4f shell of Gd gains or loses an electron is missing, and so is any charge that needs one."}, "values": {"host_band_gap_eV": 2.42, "stable_charges": [1, 0], "transition_levels": [{"charges": "+1/0", "rests_on": "a hydrogen-like model with r²SCAN's band mass", "above_valence_band_eV": 2.4, "below_conduction_band_eV": 0.02, "kind": "shallow donor"}]}}, "DD-RSH-CAM": {"method": {"name": "DD-RSH-CAM supercell at one k-point, with the atoms relaxed from where r²SCAN left them after a search in PBEsol, and corrected for its size, with r²SCAN's changes of energy in a larger supercell of 128 atoms, with the 4f electrons of Gd held in the core, as many as Gd³⁺ has", "program": "Our DFT code, after the semilocal runs in VASP 6.6.1, with our own scripts for the search, the relaxations and the size correction", "known_error": "As it's run here, 20 levels of single donors were 0.15 eV from measured ones on average, or 50% of their mean depth, and mostly too deep. The tests of the method as it's run here weren't blind: the calculation, and our rules for which values count, were refined after results on those cases had been seen, though nothing was fitted to them. With an earlier build of VASP, no larger supercell and the atoms held, a blind test missed our pass mark on 17 donors, whose depths were 0.19 eV from measured ones on average (79% of the mean depth). Any level at which the 4f shell of Gd gains or loses an electron is missing, and so is any charge that needs one."}, "values": {"host_band_gap_eV": 3.08, "stable_charges": [1, 0], "transition_levels": [{"charges": "+1/0", "rests_on": "a hydrogen-like model with r²SCAN's band mass", "above_valence_band_eV": 3.06, "below_conduction_band_eV": 0.02, "kind": "shallow donor"}]}}}, "agreement": "The functionals r²SCAN, HSE06 and DD-RSH-CAM agree that this defect can turn positive (a donor level), and that it is stable at a charge of +1 and 0. A level counts here however deep it is, and needn't dope the crystal. The one level that can be compared is (+1/0): r²SCAN, HSE06 and DD-RSH-CAM make it shallow by the same hydrogen-like model, and differ by under 1% of the gap. These results aren't independent: the hybrids start from r²SCAN's structures and spins, or from each other's, and try no other charge, and r²SCAN takes HSE06's band edges.", "formation_energy_from_the_elements_in_mid_gap": {"about": "The guest comes from its element at 0 K, and any atom that it replaces returns to its own, so no compound limits their chemical potentials. The Fermi level is in the middle of HSE06's gap, and each method has its own lowest charge there. The elements have r²SCAN's structures and magnetic orders in each method, but for weak moments and moves worth under 0.05 eV, and any change that r²SCAN found in a larger supercell is added in each. Unless it's noted otherwise, the r²SCAN and rev-vdW-DF2 values are VASP's, shifted by our DFT code's difference from it on single points in r²SCAN. The HSE06 value comes from the same code and supercells as its levels, with no dispersion forces. The rev-vdW-DF2 value comes from single points in VASP on r²SCAN's structures and spins, at each charge within 0.5 eV of the lowest in r²SCAN. HSE06's and rev-vdW-DF2's formation energies haven't been checked against measurements. The 4f electrons of Gd are held in the core, in the metal too, which may move all these values alike by some tenths of an eV.", "r²SCAN": {"program": "VASP, shifted towards our DFT code", "charge": 1, "energy_eV": -1.77}, "HSE06": {"program": "our DFT code", "charge": 1, "energy_eV": -1.61, "by_charge_with_fermi_level_at_valence_band_top_eV": {"+1": -2.82}}, "rev-vdW-DF2": {"program": "VASP, shifted towards our DFT code", "charge": 1, "energy_eV": -1.39}, "agreement": {"on_the_sign": "they agree", "spread_eV": 0.38, "spread_as_percent_of_the_mean_size": 24}}, "explaining_quantities": {"about": "These are for the first supercell, and the charges that came out stable, except those whose energy is only an estimate. Each functional relaxes from the last one's structure, and stops once it's predicted to gain under 8 meV more (16 in r²SCAN, after its first step), so distances may be a few hundredths of an Å off its own minimum, or still the last one's. One k-point can split bonds that should be equal, by as much as 6% for a soft centre in a narrow gap, and so a splitting of that size doesn't show a real distortion. A guest's move off its site may be false too. Orbitals are Kohn–Sham ones at the supercell's one k-point, which misses the band edges, and count from that functional's own valence-band top with no correction for the cell's charge, so they aren't transition levels. The nearest atoms needn't all be bonded.", "host_band_edges_on_r²SCAN's_structure_with_the_mean_potentials_aligned": {"r²SCAN": {"valence_band_top_eV": 0.0, "conduction_band_bottom_eV": 1.86}, "HSE06": {"valence_band_top_eV": -0.34, "conduction_band_bottom_eV": 2.08}}, "host_static_permittivity_in_r²SCAN_principal_values": [9.5, 9.5, 9.5], "r²SCAN": {"moments_and_shares": "within VASP's atomic spheres", "nearest_atoms_of_the_replaced_atom_Å": {"Se": [2.45, 2.45, 2.46, 2.46]}, "by_charge": {"+1": {"no_atom_moved_in_this_functional": true, "nearest_atoms_Å": {"Se": [2.69, 2.69, 2.71, 2.72]}, "guest_off_its_site_Å": 0.13, "largest_move_of_a_host_atom_Å": 0.31, "the_cell's_moment_μB": 0, "highest_filled_orbital": {"eV": -0.17, "percent_on_the_guest": 1}, "lowest_empty_orbital": {"eV": 2.89, "percent_on_the_guest": 4}}}}, "HSE06": {"moments_and_shares": "Hirshfeld's and Voronoi's, in our DFT code", "nearest_atoms_of_the_replaced_atom_Å": {"Se": [2.45, 2.45, 2.46, 2.46]}, "by_charge": {"+1": {"no_atom_moved_in_this_functional": true, "nearest_atoms_Å": {"Se": [2.69, 2.69, 2.71, 2.72]}, "guest_off_its_site_Å": 0.13, "largest_move_of_a_host_atom_Å": 0.31, "the_cell's_moment_μB": 0, "highest_filled_orbital": {"eV": -0.21, "percent_on_the_guest": 1}, "lowest_empty_orbital": {"eV": 3.5, "percent_on_the_guest": 3}}}}, "DD-RSH-CAM": {"moments_and_shares": "Hirshfeld's and Voronoi's, in our DFT code", "nearest_atoms_of_the_replaced_atom_Å": {"Se": [2.45, 2.45, 2.46, 2.46]}, "by_charge": {"+1": {"nearest_atoms_Å": {"Se": [2.68, 2.69, 2.7, 2.7]}, "guest_off_its_site_Å": 0.13, "largest_move_of_a_host_atom_Å": 0.3, "the_cell's_moment_μB": 0, "highest_filled_orbital": {"eV": -0.22, "percent_on_the_guest": 1}, "lowest_empty_orbital": {"eV": 4.13, "percent_on_the_guest": 15}}}}}, "structure": {"host": {"relaxed_in": "r²SCAN", "relaxed_by": "our DFT code", "cell": {"a": 5.667}, "sites": [["Zn", "4a", 0, 0, 0], ["Se", "4c", 0.25, 0.25, 0.25]], "starting_structure": "a measured one from the Crystallography Open Database"}, "defect_in_r²SCAN": {"supercell_vectors_Å": [[-8.5, 0.0, 8.5], [0.0, 8.5, 8.5], [-8.5, 8.5, 0.0]], "the_16_nearest_atoms_from_the_guest_by_charge_Å": {"+1": [["Se", -1.62, -1.46, 1.58], ["Se", 1.59, -1.46, -1.62], ["Se", 1.51, 1.68, 1.51], ["Se", -1.53, 1.66, -1.53], ["Zn", 2.89, -2.77, 0.01], ["Zn", 0.02, -2.77, 2.89], ["Zn", -2.92, -2.77, -0.05], ["Zn", -0.05, -2.77, -2.92], ["Zn", 2.86, 0.11, 2.86], ["Zn", -2.89, 0.11, -2.89], ["Zn", -2.91, 0.18, 2.88], ["Zn", 2.89, 0.18, -2.92], ["Zn", -0.06, 3.01, 2.86], ["Zn", 2.86, 3.01, -0.06], ["Zn", 0.03, 3.0, -2.89], ["Zn", -2.89, 3.01, 0.02]]}}}, "notes": {"on all the methods": ["Charges from +1 to −1 were calculated, in a supercell of 54 atoms whose images lie 12.0 Å apart. There, at one mean-value k-point, away from Γ, VASP relaxed 17 defect structures with PBEsol, and then, with r²SCAN, the best at each charge that the defect held. A relaxation stops, often at its first step in the second functional, once it is predicted to gain under 4 meV more in the first or 8 meV in the second (16 after its first step), and that gain is counted. One that runs out of steps may have up to 50 meV left. The size correction (after Kumagai and Oba) uses a static permittivity of 9.5. Of the structures in PBEsol, 4 began from random distortions, at a charge of +1. Where PBEsol left other forms near the best there, the lowest few were relaxed in r²SCAN too. Last, two in PBEsol began from the best structure of a nearby charge. That stage found no clearly lower state that is counted.", "The 4f electrons of Gd are held in the core, so any band edge, level or trapping that they would bring is left out. At a charge of −1 the extra electrons spread widely from each of the search's usual starting structures that settled in PBEsol, whose conduction band lies too low. So four distorted starting structures were relaxed again at a k-point where that band lies 0.85 eV higher. The lowest structure that kept those electrons localised was relaxed in r²SCAN at the usual k-point, and kept them there too.", "Only the nearest neighbours are listed, so longer bonds may be left out.", "Every value leaves out spin–orbit coupling, which in r²SCAN narrows the host's gap by 0.12 eV (7%).", "The host was relaxed with its symmetry kept. On a coarser k-mesh that both codes took, VASP's gap with the supercell's PAW files differs from our DFT code's in HSE06 by −0.020 eV (−0.8%), and in DD-RSH-CAM by −0.033 eV (−1.1%).", "DD-RSH-CAM's share of exact exchange comes from the electronic permittivity in r²SCAN, and wasn't made self-consistent. Fitted to the screening in the random-phase approximation on r²SCAN's bands, its inverse range is 1.23 Å⁻¹.", "The search can still miss a lower structure. In 91 settled defects of a random sample, twelve further random starting structures at each charge that they held lowered the least energy at some Fermi level by over 0.1 eV in 11, in r²SCAN's first supercell. The median of those falls was 0.4 eV (17% of the gap), and the largest 1.9 eV. Counting unstable charges too, 27 of 424 states fell by over 0.1 eV. This record's values include no such further random structures.", "To scale any error here, 0.1 eV is 4.1% of this crystal's gap in HSE06. The tests and other runs of ours that the methods' notes cite mostly used earlier builds of the programs."], "on r²SCAN": ["Aligned by the mean electrostatic potential, HSE06's valence-band top lies 0.34 eV below r²SCAN's, and its conduction-band bottom 0.22 eV above r²SCAN's, whose gap is 1.86 eV with the supercell's settings. Unless it is said below, a deep level stays put while those edges move, so its depth changes by that edge's shift.", "With r²SCAN, VASP also relaxed the states that are stable or nearly so in a larger supercell, of 128 atoms whose images lie 16.0 Å apart, and corrected them likewise. That changed their energies by −0.04 eV at +1. The results include those changes, while the structures are the first cell's. Any other charge takes the change of the nearest one that was repeated. Counting from the valence-band top, the first cell alone gave (+1/0) shallow, about 0.021 eV from the conduction-band bottom by a hydrogen-like model.", "The level (+1/0) is shallow: no deeper state of its electron was found by a search that began in PBEsol, and a hydrogen-like model with a calculated band mass of 0.14 free-electron masses binds it by roughly 0.021 eV.", "At a charge of +1, it has 4 Se at 2.69 to 2.72 Å, where Zn had 4 Se at 2.45 Å.", "With the Fermi level at the valence-band top, the formation energy is 2.70 eV at a charge of −1. By these runs that charge is never stable, and in a larger cell the defect may not keep it.", "HSE06 often makes so wide a gap too narrow, by a few tenths of an eV or, in the widest, by over 2 eV, so levels may lie further from one edge or both than is given, and one just inside the true gap may be missed. The edges' error also passes into the formation energies of charged states, and of those with a shallow or localised carrier.", "The formation energies count from the elements at 0 K, and not from a real growth, since a compound that limits that is held out so that predictions can be checked on it. So they don't tell how readily the defect forms, and may be below zero."], "on HSE06": ["Our DFT code then relaxed the perfect cell and four of the defect's structures in HSE06, on the same lattice. The perfect cell's atoms hardly moved. The valence-band top is the perfect cell's highest level, moved by HSE06's step from its k-point to the true top, and the gap of 2.4 eV is HSE06's by our DFT code.", "At each structure's end our DFT code searched for a lower electronic state, with the net spin free. The atoms were held in that search, so it can miss a state that is lower only once they have moved. For the states that count it found none more than 0.03 eV lower.", "At a charge of 0 the defect was also relaxed from the structure and spin that it has in DD-RSH-CAM, which gave the state that counts, whose gain on relaxing is from there.", "With r²SCAN, VASP also relaxed the states that are stable or nearly so in a larger supercell, of 128 atoms whose images lie 16.0 Å apart, and corrected them likewise. That changed their energies by −0.04 eV at +1. HSE06 wasn't run in that cell, and its energies at those charges are given the same changes. Any other charge takes the change of the nearest one that was repeated.", "As the Fermi level rises through the gap, the defect's charge goes from +1 to 0. (+1/0) is shallow: no deeper state of its electron was found, and a hydrogen-like model with a calculated band mass of 0.14 free-electron masses binds it by roughly 0.021 eV. No negative state was found to be stable in the gap.", "Counting from the valence-band top, the study from r²SCAN's energies, in the same gap, has (+1/0) shallow, about 0.021 eV from the conduction-band bottom by a hydrogen-like model.", "At a charge of +1, it has 4 Se at 2.69 to 2.72 Å, where Zn had 4 Se at 2.45 Å.", "The defect's own relaxation in HSE06 gained 0.00 eV at +1, 0.01 eV at 0 and 0.01 eV at −1.", "A shallow level's depth isn't the hybrid's own, since the model takes the mass and permittivity that the study in r²SCAN used. HSE06 often makes so wide a gap too narrow, by a few tenths of an eV or, in the widest, by over 2 eV, so levels may lie further from one edge or both than is given, and one just inside the true gap may be missed."], "on DD-RSH-CAM": ["Our DFT code then relaxed the perfect cell and three of the defect's structures in DD-RSH-CAM, on the same lattice. The perfect cell's atoms hardly moved. The valence-band top is the perfect cell's highest level, moved by DD-RSH-CAM's step from its k-point to the true top, and the gap of 3.1 eV is DD-RSH-CAM's by our DFT code. DD-RSH-CAM's share of exact exchange falls from 100% at short range to 16% at long range, which is the inverse of the crystal's electronic permittivity, and is half way between at 0.4 Å.", "At each structure's end our DFT code searched for a lower electronic state, with the net spin free. The atoms were held in that search, so it can miss a state that is lower only once they have moved. For the states that count it found none more than 0.03 eV lower.", "With r²SCAN, VASP also relaxed the states that are stable or nearly so in a larger supercell, of 128 atoms whose images lie 16.0 Å apart, and corrected them likewise. That changed their energies by −0.04 eV at +1. DD-RSH-CAM wasn't run in that cell, and its energies at those charges are given the same changes. Any other charge takes the change of the nearest one that was repeated.", "As the Fermi level rises through the gap, the defect's charge goes from +1 to 0. (+1/0) is shallow: no deeper state of its electron was found, and a hydrogen-like model with a calculated band mass of 0.14 free-electron masses binds it by roughly 0.021 eV. No negative state was found to be stable in the gap (though the crossing (+1/−1) lies only 0.28 eV inside the conduction band).", "Counting from the valence-band top, the study from r²SCAN's energies, in HSE06's gap of 2.4 eV, has (+1/0) shallow, about 0.021 eV from the conduction-band bottom by a hydrogen-like model.", "At a charge of +1, it has 4 Se at 2.69 Å, where Zn had 4 Se at 2.45 Å.", "At a charge of −1 it can rearrange, but the best such structure that was found misses being stable by 0.58 eV where it comes nearest: it has 4 Se at 2.72 to 2.83 Å and 2 Zn at 3.08 to 3.13 Å, where Zn had 4 Se at 2.45 Å, and 2 Zn atoms have moved 0.9 to 1.0 Å towards the defect's site.", "The defect's own relaxation in DD-RSH-CAM gained 0.00 eV at +1, 0.23 eV at 0 and 0.05 eV at −1.", "A shallow level's depth isn't the hybrid's own, since the model takes the mass and permittivity that the study in r²SCAN used."]}, "run_times": ["HSE06 single point, with a search for lower states, in our DFT code (54 atoms): 439 s on 8 vCPUs (Intel Xeon).", "HSE06 relaxation, with a search for lower states, in our DFT code, 5 runs (54 atoms): 180 to 1,898 s each on 8 vCPUs (AMD EPYC, Intel Xeon).", "HSE06 band edges of the host in our DFT code (2 atoms): 8 s on 16 vCPUs (AMD EPYC).", "DD-RSH-CAM single point, with a search for lower states, in our DFT code (54 atoms): 410 s on 8 vCPUs (AMD EPYC).", "DD-RSH-CAM relaxation, with a search for lower states, in our DFT code, 4 runs (54 atoms): 234 to 2,445 s each on 8 vCPUs (AMD EPYC, Intel Xeon).", "DD-RSH-CAM band edges of the host in our DFT code (2 atoms): 11 s on 16 vCPUs (AMD EPYC).", "HSE06 single point of a reference in our DFT code, 2 runs (2 atoms): 19 to 30 s each on 8 vCPUs (AMD EPYC).", "r²SCAN single point, with a search for lower states, in our DFT code, 2 runs (54 atoms): 44 to 142 s each on 8 vCPUs (AMD EPYC, Intel Xeon).", "r²SCAN single point of a reference in our DFT code, 2 runs (2 atoms): 4 to 8 s each on 8 vCPUs (AMD EPYC)."]}